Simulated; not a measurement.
{"formula": "BaYb2Se4", "space_group": "Pnma", "property": "Bader charges", "method": {"name": "r²SCAN+rVV10, with Bader's analysis of the density", "program": "our DFT code", "known_error": "In our tests on over 100 crystals, our DFT code's and VASP's mean charges of an element differed by 0.01 e in the median, and by about 0.3 e at most, in perchlorates, where our DFT code's match a calculation with all the electrons."}, "notes": ["Sites are numbered by element in the order of the structure's list, and are given only where an element's atoms differ by 0.05 e or more.", "A Bader charge is not an oxidation state: in a salt it's usually smaller, and in an alloy it also counts how the atoms share the space.", "Our own script averages the atoms' charges, and gives any maximum of the density on a bond between two like atoms of a non-metal or metalloid to those atoms.", "The values leave out spin–orbit coupling.", "The remaining notes are on the crystal's structure and ground state.", "r²SCAN binds trivalent Yb too weakly, by about 0.6 eV for each Yb atom beyond its usual error, and divalent YbCl₂ by 0.4, in our tests against measurement. It also puts Yb's filled 4f levels too high, which narrows the gap of a compound of divalent Yb or closes it.", "r²SCAN+rVV10 can give a metal moments that are too large, or that the real one lacks, and can choose the wrong order."], "caution": "Some of these results are doubtful; see the notes after them.", "values": {"mean_charges_e": null}, "structure": {"cell": {"a": 12.506, "b": 4.178, "c": 15.019}, "sites": [["Ba", "4c", 0.2404, 0.25, 0.165], ["Yb", "4c", 0.0815, 0.25, 0.9001], ["Yb", "4c", 0.0644, 0.25, 0.3909], ["Se", "4c", 0.0848, 0.25, 0.5768], ["Se", "4c", 0.3749, 0.25, 0.5238], ["Se", "4c", 0.2945, 0.25, 0.8354], ["Se", "4c", 0.4752, 0.25, 0.2838]], "relaxed_in": "r²SCAN+rVV10", "starting_structure": "a calculated one from the Materials Project"}, "ground_state": {"method": "r²SCAN+rVV10", "program": "our DFT code", "energy_above_hull_meV_per_atom": 5, "magnetic_order": "antiferromagnetic", "kind_of_order_is_decided_in_this_method": false}, "notes_on_the_results": {"notes": ["A run for this analysis departs from the ground state's: a moment differs by 1.34 μB. So one of the two isn't converged, or they are in different states. For that reason its figures, which follow, don't count as the crystal's values.", "Bader charges, in e, as each element's mean: Ba +1.44, Yb +1.77 and Se −1.25.", "Where an element's atoms differ, their charges by site are: Se1 −1.24, Se2 −1.23, Se3 −1.28 and Se4 −1.23.", "The atoms' regions have mean volumes, in Å³, of: Ba 26.4, Yb 15.5 and Se 34.7.", "The remaining notes are on the crystal's structure and ground state.", "The crystal's relaxation moved far from the starting structure.", "The magnetic order is undecided, since the lowest states are too close to rank with confidence.", "With an open 4f shell on Yb, the crystal may really have a gap: in our tests r²SCAN left none in NaYbS₂, to which HSE06 gave 2.2 eV."]}, "run_times": {"this_property": ["Our DFT code, r²SCAN+rVV10 single point with Bader charges, with its SCF unconverged (28 atoms, 108 k-points, spin-polarised): 31 min on 16 vCPUs (AMD EPYC).", "Our DFT code, r²SCAN+rVV10 single point with Bader charges (28 atoms, 108 k-points, spin-polarised): 30 min on 32 vCPUs (AMD EPYC).", "Together these used 24 vCPU-hours."]}}